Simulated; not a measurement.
{"formula": "CoGaTeO6", "space_group": "P4_2nm", "property": "infrared spectrum", "method": {"name": "r²SCAN+U (U = 2.3 eV on Co), from the harmonic vibrations at Γ and the Born charges", "program": "dft", "known_error": "In our tests of r²SCAN on 200 measured infrared and Raman lines of 41 crystals, half of the frequencies were within 1.6% and nine in ten within 7%, soft ones worst, but no intensity was compared with a measurement."}, "notes": ["By symmetry, the optical modes are 3B1 + 9B2, seen in Raman spectra alone; 8A1 + 14E, seen in both Raman and infrared spectra; and 3A2, seen in neither.", "Only a few kinds of bond are examined in naming a mode's motion, so it may also stretch others.", "The lines are at their harmonic, transverse frequencies. Stability away from Γ wasn't calculated. Intensities are areas, averaged over directions and for a mole of the formula as it's written. A relative one has the largest as 100, and is null where symmetry forbids the line. Brackets give the direction of the field that is absorbed. Only the main shares of the kinetic energy are given.", "The values leave out spin–orbit coupling.", "The remaining notes are on the crystal's structure and ground state.", "In a compound of low-spin Fe, Co or Ni without moments, the gap in r²SCAN+U can be too wide as well as too narrow."], "structure": {"cell": {"a": 4.493, "c": 8.894}, "sites": [["Co", "2a", 0, 0, 0], ["Ga", "2a", 0, 0, 0.3315], ["Te", "2a", 0, 0, 0.6656], ["O", "4c", 0.1907, 0.1907, 0.8341], ["O", "4c", 0.1948, 0.1948, 0.1637], ["O", "4c", 0.1977, 0.1977, 0.5017]], "relaxed_in": "r²SCAN+U (U = 2.3 eV on Co)", "starting_structure": "a guess, made by putting other elements into another crystal's structure, and relaxing or resizing it with learned potentials"}, "values": {"infrared_active_lines": 22, "strongest_line_cm-1": 549, "its_intensity_km_per_mol": 1943, "total_intensity_km_per_mol": 6438, "highest_polar_longitudinal_frequency_cm-1": 787, "lines": [{"frequency_cm-1": 129, "symmetry": "E (⊥ c)", "relative_intensity": 0, "raman_active": true, "kinetic_energy": "Te 51%, Ga 39%"}, {"frequency_cm-1": 130, "symmetry": "B1", "relative_intensity": null, "raman_active": true, "kinetic_energy": "O 100%"}, {"frequency_cm-1": 184, "symmetry": "E (⊥ c)", "relative_intensity": 0, "raman_active": true, "kinetic_energy": "Ga 36%, Co 30%, O 20%"}, {"frequency_cm-1": 207, "symmetry": "B2", "relative_intensity": null, "raman_active": true, "kinetic_energy": "Te 47%, Ga 35%"}, {"frequency_cm-1": 225, "symmetry": "E (⊥ c)", "relative_intensity": 12, "raman_active": true, "kinetic_energy": "Ga 71%, O 17%"}, {"frequency_cm-1": 230, "symmetry": "A2", "relative_intensity": null, "raman_active": false, "kinetic_energy": "O 100%"}, {"frequency_cm-1": 273, "symmetry": "E (⊥ c)", "relative_intensity": 16, "raman_active": true, "kinetic_energy": "O 63%, Te 23%"}, {"frequency_cm-1": 275, "symmetry": "A2", "relative_intensity": null, "raman_active": false, "kinetic_energy": "O 100%"}, {"frequency_cm-1": 283, "symmetry": "B2", "relative_intensity": null, "raman_active": true, "kinetic_energy": "Ga 38%, Te 37%, O 19%"}, {"frequency_cm-1": 290, "symmetry": "E (⊥ c)", "relative_intensity": 0, "raman_active": true, "kinetic_energy": "O 63%"}, {"frequency_cm-1": 316, "symmetry": "A1 (∥ c)", "relative_intensity": 3, "raman_active": true, "kinetic_energy": "Ga 75%, Te 18%"}, {"frequency_cm-1": 319, "symmetry": "E (⊥ c)", "relative_intensity": 12, "raman_active": true, "kinetic_energy": "O 77%, Te 19%"}, {"frequency_cm-1": 328, "symmetry": "B2", "relative_intensity": null, "raman_active": true, "kinetic_energy": "Co 64%, O 21%, Ga 15%"}, {"frequency_cm-1": 340, "symmetry": "E (⊥ c)", "relative_intensity": 0, "raman_active": true, "kinetic_energy": "Co 49%, O 28%"}, {"frequency_cm-1": 355, "symmetry": "B1", "relative_intensity": null, "raman_active": true, "kinetic_energy": "O 100%"}, {"frequency_cm-1": 366, "symmetry": "E (⊥ c)", "relative_intensity": 31, "raman_active": true, "kinetic_energy": "Co 51%, O 37%"}, {"frequency_cm-1": 377, "symmetry": "A1 (∥ c)", "relative_intensity": 6, "raman_active": true, "kinetic_energy": "Co 56%, Te 35%"}, {"frequency_cm-1": 390, "symmetry": "B1", "relative_intensity": null, "raman_active": true, "kinetic_energy": "O 100%"}, {"frequency_cm-1": 413, "symmetry": "A2", "relative_intensity": null, "raman_active": false, "kinetic_energy": "O 100%"}, {"frequency_cm-1": 504, "symmetry": "E (⊥ c)", "relative_intensity": 14, "raman_active": true, "kinetic_energy": "O 94%"}, {"frequency_cm-1": 549, "symmetry": "A1 (∥ c)", "relative_intensity": 100, "raman_active": true, "kinetic_energy": "O 69%, Co 22%", "motion": "stretches Co–O"}, {"frequency_cm-1": 557, "symmetry": "E (⊥ c)", "relative_intensity": 1, "raman_active": true, "kinetic_energy": "O 93%", "motion": "stretches Co–O"}, {"frequency_cm-1": 575, "symmetry": "B2", "relative_intensity": null, "raman_active": true, "kinetic_energy": "O 95%", "motion": "stretches Co–O"}, {"frequency_cm-1": 585, "symmetry": "E (⊥ c)", "relative_intensity": 21, "raman_active": true, "kinetic_energy": "O 95%", "motion": "stretches Co–O"}, {"frequency_cm-1": 611, "symmetry": "A1 (∥ c)", "relative_intensity": 1, "raman_active": true, "kinetic_energy": "O 99%"}, {"frequency_cm-1": 619, "symmetry": "A1 (∥ c)", "relative_intensity": 1, "raman_active": true, "kinetic_energy": "O 98%", "motion": "stretches Co–O"}, {"frequency_cm-1": 621, "symmetry": "E (⊥ c)", "relative_intensity": 23, "raman_active": true, "kinetic_energy": "O 94%", "motion": "stretches Te–O"}, {"frequency_cm-1": 634, "symmetry": "E (⊥ c)", "relative_intensity": 11, "raman_active": true, "kinetic_energy": "O 95%", "motion": "stretches Te–O"}, {"frequency_cm-1": 656, "symmetry": "B2", "relative_intensity": null, "raman_active": true, "kinetic_energy": "O 86%"}, {"frequency_cm-1": 679, "symmetry": "B2", "relative_intensity": null, "raman_active": true, "kinetic_energy": "O 80%, Co 18%", "motion": "stretches Co–O"}, {"frequency_cm-1": 681, "symmetry": "E (⊥ c)", "relative_intensity": 76, "raman_active": true, "kinetic_energy": "O 89%", "motion": "stretches Te–O"}, {"frequency_cm-1": 705, "symmetry": "A1 (∥ c)", "relative_intensity": 0, "raman_active": true, "kinetic_energy": "O 100%", "motion": "stretches Te–O"}, {"frequency_cm-1": 715, "symmetry": "B2", "relative_intensity": null, "raman_active": true, "kinetic_energy": "O 99%", "motion": "stretches Te–O"}, {"frequency_cm-1": 768, "symmetry": "B2", "relative_intensity": null, "raman_active": true, "kinetic_energy": "O 92%", "motion": "stretches Te–O"}, {"frequency_cm-1": 775, "symmetry": "A1 (∥ c)", "relative_intensity": 1, "raman_active": true, "kinetic_energy": "O 98%", "motion": "stretches Te–O and Co–O"}, {"frequency_cm-1": 781, "symmetry": "A1 (∥ c)", "relative_intensity": 0, "raman_active": true, "kinetic_energy": "O 99%", "motion": "stretches Te–O"}, {"frequency_cm-1": 802, "symmetry": "B2", "relative_intensity": null, "raman_active": true, "kinetic_energy": "O 100%", "motion": "stretches Te–O"}]}, "ground_state": {"method": "r²SCAN+U", "program": "dft", "energy_above_hull_meV_per_atom": 1, "magnetic_order": "none"}, "notes_on_the_results": {"notes": ["The Born charges, as means over directions and each element's atoms, are 2.63 for Co, 3.54 for Ga, 5.59 for Te and −1.96 for O. A line's dipole needn't follow from the mean Born charges, since their principal values run from 1.72 to 3.27 for Co and from −3.08 to −1.12 for O."]}, "run_times": {"this_property": ["r²SCAN+U DFPT Γ-point phonons, permittivity and Born charges with their ground state (18 atoms, 72 k-points, further k-points of its own for the field's response): 67 s on 16 vCPUs (AMD EPYC)."]}}